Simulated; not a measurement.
{"formula": "Ba2CoUO6", "space_group": "Fm-3m", "property": "surface energy and band edges", "of": {"face": "(1 1 1)", "termination": "half a plane of Co, with BaO3 at 1.21 Å beneath it as cut"}, "method": {"name": "r²SCAN+U (U = 2.3 eV on Co and 1 eV on uranium) on a slab", "program": "dft", "known_error": "Magnets with a gap are untested, and on ten faces of other crystals ionisation energies were on average 0.8 eV too low in r²SCAN and 0.4 eV off in HSE06, and up to 1.7 and 1.1 too low. No slab in those tests had a U."}, "notes": ["The slab was started in the crystal's magnetic order, and no other was tried at the face.", "The moments are sizes, for each element's outermost atoms, however deep those lie. Each is within a sphere whose radius is about 0.4 of its atom's shortest bond, so a change in that bond at the face changes the value by that alone.", "The cut leaves half of one plane on each side, and a face that ends in a whole plane can have very different values.", "The cut breaks 19.7 Ba–O (2.95 Å) and 9.9 Co–O (2.12 Å) bonds per nm², for the two new faces together.", "The slab is bare and stoichiometric. A learned potential (PET-OMat) chose its cut and starting positions, from which r²SCAN+U relaxed it, with its middle held. A reconstruction may have been missed.", "The remaining notes are on the crystal's structure and ground state.", "In our tests on oxides, the gap in r²SCAN with a U missed measured ones by 0.5 eV on average, and was about as often too wide as too narrow.", "With spin–orbit coupling a gap in r²SCAN+U is usually too narrow, so it needn't be nearer the real one than the gap without.", "r²SCAN+U can choose the wrong magnetic order, or give one to a crystal that really has none."], "caution": "Some of these results are doubtful; see the notes after them.", "values": {"surface_energy_J_per_m2": 0.9, "ionisation_energy_eV": 4.46, "electron_affinity_eV": 2.68, "gap_at_face_eV": 1.78, "tensile_surface_stress_averaged_over_directions_N_per_m": -1.0, "outer_atoms_move_out_from_slab_middle_A": {"Co": -0.66}, "moment_within_spheres_of_topmost_atoms_μB": {"Co": 2.33}, "their_moment_within_spheres_in_the_crystal_μB": {"Co": 2.61}}, "structure": {"cell": {"a": 8.395}, "sites": [["Ba", "8c", 0.25, 0.25, 0.25], ["Co", "4a", 0, 0, 0], ["U", "4b", 0.5, 0.5, 0.5], ["O", "24e", 0.252, 0, 0]], "relaxed_in": "r²SCAN+U (U = 2.3 eV on Co and 1 eV on uranium)", "starting_structure": "a calculated one from the Materials Project", "slab": {"atoms": 100, "thickness_A": 24.3, "surface_cell": {"a": 5.93, "b": 10.27, "gamma": 90.0}}}, "ground_state": {"method": "r²SCAN+U", "program": "dft", "energy_above_hull_meV_per_atom": 0, "magnetic_order": "antiferromagnetic"}, "notes_on_the_results": {"notes": ["A calculation of the band edges in HSE06 failed.", "In the slab's middle, the orbitals that have a U started from the crystal's own filling. Near its faces they went on from a thinner slab's, which had started from that too. The free atoms were slightly shaken. Some or all of the outer Co ions ended in another filling than the crystal's. The outer ions' other fillings weren't searched, and one may lie lower.", "The values leave out spin–orbit coupling, which takes the crystal's gap from 1.78 to 1.53 eV, and can move both band edges."]}, "run_times": {"this_property": ["The learned potential PET-OMat, first guess at the structure, which DFT may not use (20 atoms): 6 s on 4 vCPUs (AMD EPYC).", "The learned potential PET-OMat, screening and relaxations of candidate slabs, 5 runs: from 14 s (at most 96 atoms) to 5.1 min (at most 96 atoms, 7 faces) on 16 vCPUs, summing to 13 min.", "r²SCAN+U relaxation in a fixed cell, with its SCF unconverged (100 atoms, 4 k-points, spin-polarised, cell with vacuum, 3 steps): 1.8 h on 32 vCPUs (Intel Xeon).", "r²SCAN+U relaxation in a fixed cell (100 atoms, 4 k-points, spin-polarised, cell with vacuum, 7 steps): 2.7 h on 32 vCPUs (Intel Xeon).", "r²SCAN+U relaxation in a fixed cell, 7 runs (spin-polarised): from 2.7 min (20 atoms, 60 k-points, 4 steps) to 2.3 h (60 atoms, 6 k-points, cell with vacuum, 25 steps) on 16 vCPUs, summing to 5.1 h.", "r²SCAN+U single point, 2 runs (20 atoms, 40 k-points, spin-polarised): 53 to 69 s each on 4 vCPUs (AMD EPYC).", "r²SCAN+U single point, 2 runs (100 atoms, spin-polarised, cell with vacuum): 8.7 min (8 k-points) and 9.6 min (4 k-points) on 32 vCPUs.", "r²SCAN+U single point, 6 runs (spin-polarised): from 25 s (20 atoms, 60 k-points) to 9.2 min (60 atoms, 8 k-points, cell with vacuum) on 16 vCPUs, summing to 21 min.", "r²SCAN+U single point with band energies, 2 runs (spin-polarised, cell with vacuum): 7.8 min (60 atoms, 12 k-points, bands at 29 k-points) and 27 min (100 atoms, 8 k-points, bands at 22 k-points) on 32 vCPUs (Intel Xeon).", "r²SCAN+U single point with band energies (20 atoms, 24 k-points, bands at 1 k-point, spin-polarised): 39 s on 4 vCPUs (AMD EPYC).", "HSE06 single point with band energies (20 atoms, 24 k-points, bands at 4 k-points, spin-polarised): 9.3 min on 16 vCPUs (Intel Xeon).", "HSE06 single point, with its SCF unconverged (60 atoms, 6 k-points, spin-polarised, cell with vacuum): 13 min on 16 vCPUs (AMD EPYC).", "HSE06 single point, unfinished (60 atoms, 6 k-points, spin-polarised, cell with vacuum): 20 h on 16 vCPUs (AMD EPYC).", "HSE06 single point (40 atoms, 6 k-points, spin-polarised, cell with vacuum): 91 min on 16 vCPUs (AMD EPYC).", "Together these used 614 vCPU-hours.", "These runs were for 3 cuts of its faces together."]}}